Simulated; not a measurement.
{"formula": "MgGaF5", "space_group": "P2_12_12_1", "property": "band gap under pressure", "method": {"name": "r²SCAN, from cells of slightly less and more volume with the shape and atoms relaxed, at 0 K", "program": "dft", "known_error": "In our tests of r²SCAN on nine mostly stiff crystals without moments, the gap's dE/d ln V was on average 1.0 eV from the measured one and its dE/dP 7 meV per GPa, though a soft crystal's error per GPa can be many times that."}, "notes": ["The remaining notes are on the crystal's structure and ground state.", "The gap of a halide in r²SCAN is typically 25 to 35% too narrow, by our tests."], "structure": {"cell": {"a": 4.717, "b": 5.383, "c": 12.34}, "sites": [["Mg", "4a", 0.2357, 0.1556, 0.1107], ["Ga", "4a", 0.2381, 0.8481, 0.8912], ["F", "4a", 0.059, 0.8383, 0.0466], ["F", "4a", 0.0705, 0.5498, 0.8636], ["F", "4a", 0.0768, 0.5364, 0.6386], ["F", "4a", 0.0969, 0.1158, 0.2575], ["F", "4a", 0.0948, 0.8577, 0.4519]], "relaxed_in": "r²SCAN", "starting_structure": "a guess, made by putting other elements into another crystal's structure, and relaxing or resizing it with learned potentials"}, "values": {"gap_slope_with_pressure_meV_per_GPa": 59.7, "gap_slope_with_log_volume_eV": -4.4, "least_direct_gap_slope_with_log_volume_eV": -4.47, "hydrostatic_bulk_modulus_GPa": 73.8}, "ground_state": {"method": "r²SCAN", "program": "dft", "energy_above_hull_meV_per_atom": 37, "band_gap_eV": 6.61, "magnetic_order": "none"}, "notes_on_the_results": {"notes": ["With 2% less and more volume (steps of 0.02 in ln V), and the shape and atoms relaxed, the pressure changes by +1.56 and −1.40 GPa, which is a bulk modulus of 73.8 GPa. Each 1% of volume changes a by 0.39%, b by 0.29% and c by 0.32%.", "The r²SCAN gap changes by +88 meV when squeezed and by −88 meV when stretched, so dE/d ln V is −4.40 eV and dE/dP is 59.7 meV per GPa.", "The least direct gap changes by +89 meV when squeezed and by −90 meV when stretched, so its dE/d ln V is −4.47 eV and its dE/dP is 60.6 meV per GPa."]}, "run_times": {"this_property": ["r²SCAN relaxation in a fixed cell, 6 runs (28 atoms, 120 k-points): from 25 s (4 steps) to 61 s (5 steps) on 16 vCPUs (Intel Xeon), summing to 3.7 min.", "r²SCAN single point with band energies, 3 runs (28 atoms, 32 k-points): from 13 s (bands at 35 k-points) to 21 s (bands at 34 k-points) on 16 vCPUs (Intel Xeon), summing to 48 s.", "Together these used 72 vCPU-minutes."]}}